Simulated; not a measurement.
{"formula": "Sr2ZrTiO6", "space_group": "Fm-3m", "property": "electric field gradients and quadrupole couplings", "method": {"name": "r²SCAN", "program": "dft", "known_error": "In our tests on 74 crystals, 83 quadrupole couplings of various elements lay typically 10% from the measured ones, and within 25% four times in five, though small ones can be far off."}, "notes": ["The gradients are for atoms at rest. Vzz is the tensor's principal value of largest size. A coupling is the size of eQVzz/h, for the isotope's tabulated quadrupole moment Q (Stone, IAEA, INDC(NDS)-0833, 2021).", "The remaining notes are on the crystal's structure and ground state.", "The gap in r²SCAN is typically 20 to 30% too narrow, by our tests."], "structure": {"cell": {"a": 8.049}, "sites": [["Sr", "8c", 0.25, 0.25, 0.25], ["Zr", "4a", 0, 0, 0], ["Ti", "4b", 0.5, 0.5, 0.5], ["O", "24e", 0.2574, 0, 0]], "relaxed_in": "r²SCAN", "starting_structure": "a calculated one from the Materials Project"}, "values": {"sites": {"Sr": {"Vzz_1e21_V_per_m2": 0.0}, "Zr": {"Vzz_1e21_V_per_m2": 0.0}, "Ti": {"Vzz_1e21_V_per_m2": 0.0}, "O": {"Vzz_1e21_V_per_m2": -0.31, "asymmetry": 0.0, "Vzz_axis": "along ⟨100⟩ (along its bonds to Ti and Zr)", "isotope": "17O", "quadrupole_coupling_size_MHz": 0.191, "highest_NQR_line_MHz": 0.057}}}, "ground_state": {"method": "r²SCAN", "program": "dft", "energy_above_hull_meV_per_atom": 27, "magnetic_order": "none"}, "notes_on_the_results": {"notes": ["Among the atoms of O, Vzz lies along 3 different directions.", "By Löwdin's projections, O's p orbital along the axis of Vzz holds 1.64 electrons, and the two across it 1.68 each on average. These counts move charge from anions to cations, so they compare only between sites with like neighbours, and to about 0.03 electron. In our tests an imbalance of under 0.2 electron followed the gradient poorly.", "The remaining notes are on the crystal's structure and ground state.", "Another structure of this formula, one from the Materials Project in space group I4/m, lies 13 meV per atom below the crystal."]}, "run_times": {"this_property": ["r²SCAN single point with electric field gradients (10 atoms, 7×7×7 k-mesh): 6 s on 4 vCPUs (AMD EPYC).", "r²SCAN single point (10 atoms, 7×7×7 k-mesh): 7 s on 4 vCPUs (AMD EPYC).", "Together these used 52 vCPU-seconds."]}}